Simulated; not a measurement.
{"formula": "Mg3ZnAl", "space_group": "C2/m", "property": "orbital make-up of the electronic states", "method": {"name": "r²SCAN, with Löwdin's projections of the states", "program": "our DFT code", "known_error": "In our tests on 61 crystals, our DFT code and VASP agreed within 0.05 eV on a centre and 1 point on a share nine times in ten, but another choice of orbitals often changes a share by 10 to 60% of itself, and typically moves a centre by 0.1 eV, or by 0.3 for an early metal's d and 0.7 for a metal's p."}, "notes": ["Our DFT code projects the states on free atoms' orbitals, made orthogonal by Löwdin's method, and our own script averages over energy, so counts and shares are approximate.", "A shell's centre is the mean energy of the middle 80% of its filled states, over all its element's atoms, and its marks are the means around their 10% and 90% points. Its count includes its share of the bonds, so a formally empty shell has one too.", "In our tests against measurement (in arXiv:1505.05245 and arXiv:2007.11150), r²SCAN put the d states of Zn and Cd 1.6 to 3.2 eV too high.", "Energies are from the Fermi level, and states are counted down to −17 eV. A shell may have gaps between its marks, so its centre is a mean and needn't be a level. Weight in a distant band can pull a mark far out, and the centre too.", "Densities of states are of both spins, and are converged to about 5%, except beside narrow peaks and in dips. Those at the Fermi level are averaged over about 0.1 eV, so beside a steep edge they take in its tail."], "caution": "Some of these results are doubtful; see the notes after them.", "structure": {"cell": {"a": 10.325, "b": 4.543, "c": 8.509, "beta": 93.64}, "sites": [["Mg", "4i", 0.0863, 0, 0.3461], ["Mg", "4i", 0.1367, 0, 0.9234], ["Mg", "4i", 0.3928, 0, 0.3546], ["Zn", "4i", 0.2504, 0, 0.6195], ["Al", "4i", 0.4162, 0, 0.872]], "relaxed_in": "r²SCAN", "starting_structure": "a calculated one from the Alexandria database"}, "values": {"filled_shells": {"Zn 3d": {"electrons_per_atom": 10.0, "centre_eV": -7.83, "lower_mark_eV": -8.0, "upper_mark_eV": -7.6}, "Al 3p": {"electrons_per_atom": 3.4, "centre_eV": -2.8, "lower_mark_eV": -5.8, "upper_mark_eV": -0.7}}, "states_at_the_fermi_level_per_eV_per_atom": 0.31, "mean_states_per_eV_per_atom_in_ranges_from_the_fermi_level": {"−1.5 to 0 eV": 0.32, "−0.3 to 0 eV": 0.33, "0 to 0.3 eV": 0.32, "0 to 1.5 eV": 0.37}, "shares_at_the_fermi_level_percent": {"Al 3p": 27, "the rest": 72}, "states_at_the_fermi_level_per_eV_per_atom_of_its_element": {"Zn 3d": 0.006, "Al 3p": 0.42}}, "ground_state": {"method": "r²SCAN", "program": "our DFT code", "energy_above_hull_meV_per_atom": 78, "magnetic_order": "none"}, "notes_on_the_results": {"notes": ["Within 1.5 eV of the Fermi level the density of states, per eV and atom and averaged over about 0.1 eV, is highest (0.41) at +1.10 eV. Within 1.5 eV of the Fermi level it is lowest (0.28) at −1.10 eV.", "The rest of the states lies in shells that aren't named, such as most elements' outer s, or in no orbital, as between the atoms. At the Fermi level it is so large that the named shells are a poor description. Most metals' empty p shells aren't projected on, so their neighbours' counts and shares take in part of that weight."]}, "run_times": {"this_property": ["Our DFT code, r²SCAN single point with density of states (10 atoms, 405 k-points, 2,048-point k-mesh for the density of states): 40 s on 16 vCPUs (Intel Xeon)."]}}